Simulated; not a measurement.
{"formula": "CeCoCr2O8", "space_group": "Cm", "property": "Bader charges", "method": {"name": "r²SCAN+U (U = 1 eV on Ce, 2.3 eV on Co and 1 eV on Cr), with Bader's analysis of the density", "program": "our DFT code", "known_error": "In our tests on over 100 crystals, our DFT code's and VASP's mean charges of an element differed by 0.01 e in the median, and by about 0.3 e at most, in perchlorates, where our DFT code's match a calculation with all the electrons."}, "notes": ["Sites are numbered by element in the order of the structure's list, and are given only where an element's atoms differ by 0.05 e or more.", "A Bader charge is not an oxidation state: in a salt it's usually smaller, and in an alloy it also counts how the atoms share the space.", "Our own script averages the atoms' charges, and gives any maximum of the density on a bond between two like atoms of a non-metal or metalloid to those atoms.", "The remaining notes are on the crystal's structure and ground state.", "In our tests on oxides, the gap in r²SCAN with a U missed measured ones by 0.5 eV on average, and was about as often too wide as too narrow.", "r²SCAN+U can choose the wrong magnetic order, or give one to a crystal that really has none.", "With a U, an order of the d orbitals can distort a crystal far more than it really does."], "caution": "The crystal's structure or ground state is in some doubt; see the notes after the results.", "structure": {"cell": {"a": 8.399, "b": 5.585, "c": 7.114, "beta": 92.79}, "sites": [["Ce", "2a", 0, 0, 0], ["Co", "2a", 0.0065, 0, 0.4869], ["Cr", "2a", 0.3782, 0, 0.7181], ["Cr", "2a", 0.6407, 0, 0.2667], ["O", "2a", 0.2459, 0, 0.5474], ["O", "2a", 0.2952, 0, 0.9216], ["O", "2a", 0.7297, 0, 0.0568], ["O", "2a", 0.7776, 0, 0.4388], ["O", "4b", 0.0264, 0.2454, 0.2687], ["O", "4b", 0.4888, 0.2487, 0.7086]], "relaxed_in": "r²SCAN+U (U = 1 eV on Ce, 2.3 eV on Co and 1 eV on Cr)", "starting_structure": "a calculated one from the Alexandria database"}, "values": {"mean_charges_e": {"Ce": 2.26, "Co": 1.51, "Cr": 2.15, "O": -1.01}, "charges_of_unlike_sites_e": {"Cr1": 2.19, "Cr2": 2.11, "O1": -0.84, "O2": -0.95, "O3": -1.08, "O4": -0.94, "O5": -1.11, "O6": -1.02}, "mean_basin_volumes_Å3": {"Ce": 18.7, "Co": 8.9, "Cr": 7.5, "O": 15.4}}, "ground_state": {"method": "r²SCAN+U", "program": "our DFT code", "energy_above_hull_meV_per_atom": 129, "magnetic_order": "ferrimagnetic", "kind_of_order_is_decided_in_this_method": false}, "notes_on_the_results": {"notes": ["The remaining notes are on the crystal's structure and ground state.", "The crystal's relaxation began in space group C2/m with 12 atoms in the primitive cell, and didn't keep that symmetry.", "The magnetic order is undecided, since the lowest states are too close to rank with confidence.", "Against the structure on which the magnetic orders were first compared, the lowest one's relaxation strains the crystal by up to 2.0% and shifts atoms by up to 0.11 Å."]}, "run_times": {"this_property": ["Our DFT code, r²SCAN+U single point with Bader charges (12 atoms, 240 k-points, spin-polarised): 37 s on 16 vCPUs (AMD EPYC)."]}}